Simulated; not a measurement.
{"formula": "La2CoRuO6", "space_group": "P2_1/c", "property": "dielectric response", "method": {"name": "r²SCAN+U (U = 2.3 eV on Co) finite displacements for the vibrations and the Born charges, by forces and Berry phases, and HSE06 perturbation theory for the electronic permittivity, at 0 K, in its magnetic order", "program": "dft", "known_error": "In our tests of this method on magnetic insulators in which HSE06 gave a value, most of them with a U, the electronic permittivity was typically 5% from the measured one (12 crystals, whose mean errors reached 10%), and the static one typically 7% (15, many measured at room temperature, whose mean errors reached 21%), but no tested crystal had a moment on a 4d or 5d metal."}, "notes": ["Perturbation theory here doesn't take r²SCAN with spin, so the electronic permittivity is HSE06's, on the same structure.", "The indices and the reflectance, at normal incidence, hold well below the gap and above the vibrations, and the polarisability is by Clausius and Mossotti's relation. A single permittivity is a mean over directions, and the single index and the reflectance follow from the mean electronic permittivity. The principal indices are listed lowest first, and the birefringence is their spread.", "Tensors have x along a and y in the plane of a and b, and a Born tensor is that of the atom at its site's listed position, with a row for each direction of the field. An element's sites are numbered in the structure's order.", "The listed frequencies are harmonic, at Γ and transverse, with each degenerate set given once. Stability away from Γ wasn't calculated.", "The remaining notes are on the crystal's structure and ground state.", "r²SCAN+U can choose the wrong magnetic order, or give one to a crystal that really has none."], "caution": "Some of these results are doubtful; see the notes after them.", "values": {"static_permittivity": 21.3, "electronic_permittivity": 5.46, "ionic_permittivity": 15.8, "refractive_index": 2.34, "principal_refractive_indices": [2.315, 2.334, 2.361], "birefringence": 0.046, "reflectance_below_the_gap": 0.161, "electronic_polarisability_Å3_per_formula_unit": 17.9, "static_permittivity_tensor": [[20.4, 0, -0.2], [0, 21.1, 0], [-0.2, 0, 22.3]], "electronic_permittivity_tensor": [[5.36, 0, -0.01], [0, 5.45, 0], [-0.01, 0, 5.57]], "born_charges_e": [{"site": "La", "mean": 4.37, "tensor": [[4.42, -0.35, -0.28], [-0.27, 4.35, 0.1], [0.13, 0.41, 4.35]]}, {"site": "Co", "mean": 2.58, "tensor": [[2.56, -0.17, 0.11], [0.15, 2.71, -0.1], [-0.25, 0.06, 2.48]]}, {"site": "Ru", "mean": 4.25, "tensor": [[3.69, -0.11, 0.29], [0.07, 3.87, -0.2], [0.12, 0.1, 5.17]]}, {"site": "O1", "mean": -2.69, "tensor": [[-2.35, -0.25, -0.42], [-0.26, -1.96, 0.24], [-0.46, 0.21, -3.76]]}, {"site": "O2", "mean": -2.54, "tensor": [[-2.91, 0.59, 0.18], [0.6, -2.48, -0.12], [0.25, -0.05, -2.22]]}, {"site": "O3", "mean": -2.56, "tensor": [[-2.29, -0.71, 0.32], [-0.51, -3.2, 0.51], [0.15, 0.45, -2.19]]}], "infrared_active_frequencies_cm-1": [78, 114, 120, 145, 145, 151, 156, 161, 173, 222, 230, 234, 237, 238, 256, 268, 292, 295, 302, 325, 339, 352, 365, 384, 385, 427, 449, 493, 499, 511, 518, 561, 585], "permittivity_that_each_adds": [0.01, 0.26, 0.16, 1.48, 0.04, 1.75, 1.53, 1.49, 0.08, 0.57, 0.85, 0.13, 0.17, 0.79, 0.7, 0.17, 0.0, 0.09, 0.23, 0.59, 0.89, 0.03, 1.11, 0.05, 0.95, 0.02, 0.05, 0.03, 0.44, 0.17, 0.34, 0.63, 0.0], "other_optical_frequencies_cm-1": [89, 90, 134, 137, 146, 163, 197, 202, 205, 244, 270, 291, 319, 325, 355, 376, 384, 427, 489, 518, 525, 602, 650, 660], "highest_polar_longitudinal_frequency_cm-1": 700}, "structure": {"cell": {"a": 5.558, "b": 5.769, "c": 9.57, "beta": 125.3}, "sites": [["La", "4e", 0.2661, 0.0538, 0.7495], ["Co", "2a", 0, 0, 0], ["Ru", "2d", 0.5, 0, 0.5], ["O", "4e", 0.1722, 0.02, 0.259], ["O", "4e", 0.25, 0.7028, 0.044], ["O", "4e", 0.3473, 0.2081, 0.0464]], "relaxed_in": "r²SCAN+U (U = 2.3 eV on Co)", "starting_structure": "a calculated one from the Materials Project"}, "ground_state": {"method": "r²SCAN+U", "program": "dft", "energy_above_hull_meV_per_atom": 0, "magnetic_order": "antiferromagnetic"}, "notes_on_the_results": {"notes": ["Of the 15.8 that the ions add to the mean permittivity, 1.75 comes from the vibration at 151 cm⁻¹ (kinetic energy 31% Ru, 26% O, 24% La and 19% Co), 1.53 from that at 156 cm⁻¹ (37% La, 27% Co, 22% Ru and 15% O) and 1.49 from that at 161 cm⁻¹ (45% La, 22% Ru, 22% Co and 11% O). The lowest vibration that adds 0.1 or more is at 114 cm⁻¹ (78% La and 11% Ru), and adds 0.26. The polar vibrations' mean frequency, weighted by what each adds and taken over inverse squares, is 198 cm⁻¹.", "The lowest optical vibration's kinetic energy is 90% La, and the highest one's 100% O.", "Where the gap without exact exchange is narrow or closed, as it is here, HSE06's electronic permittivity can be far off.", "The structure's symmetry forbids piezoelectricity.", "For comparison, the crystal was relaxed again and calculated wholly in PBEsol, with a U of 3.32 eV on Co and 3.5 eV on Ru. Its volume there is 1.8% smaller. Its gap on the k-mesh is then 1.23 eV. That gives a mean electronic permittivity of 6.83 and a static one of 22.3, with the lowest vibration at 77 cm⁻¹. That relaxation, and any run in PBEsol with phonons or Berry phases, count in this record's times, but not in its values.", "The remaining notes are on the crystal's structure and ground state.", "The crystal has moments on Ru, which has no U, and in our tests on such compounds the gap in r²SCAN+U was typically a third of HSE06's.", "The ground state leaves out spin–orbit coupling, which is strong on Ru, and can change or remove the moments, and with them the order and any gap."]}, "run_times": {"this_property": ["r²SCAN+U finite-difference Γ-point phonons with their ground state (20 atoms, 150 k-points, spin-polarised): 68 min on 16 vCPUs (Intel Xeon).", "r²SCAN+U single point with Berry-phase polarisation, 31 runs (20 atoms, 245 k-points, spin-polarised): 41 s to 3.0 min each on 16 vCPUs (AMD EPYC), summing to 66 min.", "HSE06 single point (20 atoms, 36 k-points, spin-polarised): 31 min on 16 vCPUs (AMD EPYC).", "HSE06 DFPT permittivity and Born charges with their ground state (20 atoms, 36 k-points, further k-points of its own for the field's response, spin-polarised): 13 min on 32 vCPUs (Intel Xeon).", "PBEsol+U single point, 4 runs (20 atoms, spin-polarised): from 12 s (24 k-points, light settings) to 36 s (36 k-points) on 4 vCPUs, summing to 88 s.", "PBEsol+U single point (20 atoms, 160 k-points, spin-polarised): 53 s on 16 vCPUs (AMD EPYC).", "PBEsol+U search for the lowest filling of the orbitals, 2 runs (20 atoms, 12 k-points, spin-polarised, light settings): 20 s to 2.1 min each on 4 vCPUs.", "PBEsol+U relaxation (20 atoms, 36 k-points, spin-polarised, 8 steps): 33 s on 16 vCPUs (Intel Xeon).", "PBEsol+U single point with band energies, 2 runs (20 atoms, 160 k-points, spin-polarised): 33 s (bands at 85 k-points) and 42 s (bands at 146 k-points) on 16 vCPUs (AMD EPYC).", "PBEsol+U DFPT Γ-point phonons, permittivity and Born charges with their ground state (20 atoms, 96 k-points, 384-point k-mesh for the field's response in a reduced basis, spin-polarised): 45 min on 32 vCPUs (AMD EPYC).", "Together these used 76 vCPU-hours."]}}